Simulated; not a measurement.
{"formula": "Pd", "space_group": "Fm-3m", "property": "relaxed structure and ground state", "method": {"name": "vdW-DF2", "program": "VASP 6.6.1", "in_general": "The crystal is relaxed with density functional theory in VASP, a plane-wave PAW code, using vdW-DF2, a nonlocal van der Waals functional, with spin. DFT starts from a learned potential's guess (PET-MAD or PET-OMat) where that lies near the starting structure, and from the starting structure too where the guess goes far. A few collinear magnetic orders are tried wherever a moment survives, and the relaxation keeps the starting symmetry unless such an order lowers it. All this is at 0 K, for perfectly ordered crystals, without zero-point energy, spin–orbit coupling or a Hubbard U. VASP gives the energies, forces and stresses, and our own optimiser moves the atoms and the cell, with the stress corrected for the finite cutoff."}, "caution": "Some of these results are doubtful; see the notes after them.", "structure": {"cell": {"a": 4.088}, "sites": [["Pd", "4a", 0, 0, 0]], "relaxed_in": "vdW-DF2", "starting_structure": "a measured one from the Crystallography Open Database", "before_relaxation": {"space_group": "Fm-3m", "cell": {"a": 3.893}, "sites": [["Pd", "4a", 0, 0, 0]]}}, "values": {"volume_Å3_per_atom": 17.08, "density_g_per_cm3": 10.34, "formation_energy_eV_per_atom": 0.0, "band_gap_eV": 0.0, "magnetic_order": "ferromagnetic", "net_spin_moment_μB_per_formula_unit": 0.34, "largest_atomic_spin_moment_μB": 0.35}, "measured": ["Measured at an unlisted temperature: a = 3.890 Å (Wyckoff, Crystal Structures, volume 1, 1963; COD 9008478). The relaxed volume is 16.1% larger.", "The calculation began from the structure of COD 9009820 (Ellner, Journal of the Less Common Metals, 1981, doi:10.1016/0022-5088(81)90140-5)."], "notes_on_the_results": {"notes": ["Relaxed Pd: space group Fm-3m, 1 atom in the primitive cell, 17.08 Å³ per atom, 10.34 g/cm³", "Neighbours: Pd has 12 Pd at 2.89 Å [cuboctahedron].", "Formation energy: 0.000 eV per atom, from fcc Pd (space group Fm-3m, ferromagnetic in vdW-DF2, unlike the real metal).", "Magnetism: undecided, since the lowest states are too close to rank with confidence. One has no moments, and the results here are for another, which is ferromagnetic, with a net moment of 0.34 μB per formula unit (μ₀M = 0.230 T). The moments within atomic spheres, whose radii are about 0.4 of each atom's shortest bond and so grow with it, are Pd 0.35 μB. DFT often gives a metal weak moments that the real one lacks, so these may not be real.", "This is the lowest state found from six collinear starts. On the structure relaxed from parallel spins, rougher runs with fewer k-points give the states these energies in meV per Pd: parallel, 0; no moments, +2.1. With each relaxed and with the full k-points, the best other state lies 3.8 meV per Pd higher.", "Band gap (vdW-DF2): none, so it is a metal. The density of states at the Fermi level, averaged over about 0.1 eV, is 2.18 per eV per atom. Its spin polarisation is 53%, in favour of the minority spin."]}, "run_times": {"this_calculation": ["VASP, vdW-DF2 single point, 10 runs (light settings): from 7 s (1 atom, 14×14×14 k-mesh, spin-polarised) to 65 s (4 atoms, 864 k-points, spin-polarised) on 16 vCPUs, summing to 3.8 min.", "The learned potential PET-OMat, finite-difference Hessian to precondition DFT's relaxation, 3 runs (1 atom): 8 to 10 s each on 4 vCPUs (AMD EPYC), summing to 26 s.", "VASP, vdW-DF2 relaxation, 3 runs (1 atom): from 38 s (14×14×14 k-mesh, spin-polarised, 4 steps) to 51 s (18×18×18 k-mesh, 3 steps) on 16 vCPUs, summing to 2.2 min.", "VASP, vdW-DF2 single point with band energies (1 atom, 18×18×18 k-mesh, bands at 199 k-points, spin-polarised): 41 s on 16 vCPUs (Intel Xeon).", "Together these used 1.8 vCPU-hours."]}}